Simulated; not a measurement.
{"formula": "YCd4O(BO3)3", "space_group": "Cm", "property": "relaxed structure and ground state", "method": {"name": "revPBE+D3", "program": "dft", "in_general": "The crystal is relaxed with density functional theory in a plane-wave PAW code, using revPBE+D3, with spin. That is revPBE, a GGA functional, with the D3(BJ) correction for dispersion forces. DFT starts from a learned potential's guess (PET-MAD or PET-OMat) where that lies near the starting structure, and from the starting structure too where the guess goes far. A few collinear magnetic orders are tried wherever a moment survives, and the relaxation keeps the starting symmetry unless such an order lowers it. All this is at 0 K, for perfectly ordered crystals, without zero-point energy, spin–orbit coupling or a Hubbard U."}, "values": {"volume_Å3_per_atom": 12.09, "density_g_per_cm3": 5.58, "formation_energy_eV_per_atom": -1.976, "band_gap_eV": 2.16, "least_direct_gap_eV": 2.27, "magnetic_order": "none"}, "structure": {"cell": {"a": 7.971, "b": 15.837, "c": 3.501, "beta": 99.86}, "sites": [["Y", "2a", 0.0009, 0, -0.0051], ["Cd", "4b", 0.1408, 0.3883, 0.3348], ["Cd", "4b", 0.2609, 0.1849, 0.6292], ["B", "2a", 0.3691, 0, 0.7054], ["B", "4b", 0.4517, 0.3042, 0.0862], ["O", "2a", 0.195, 0, 0.5809], ["O", "2a", 0.8251, 0, 0.424], ["O", "4b", 0.087, 0.1407, 0.0641], ["O", "4b", 0.2897, 0.3234, 0.8933], ["O", "4b", 0.4552, 0.0764, 0.7675], ["O", "4b", 0.4785, 0.2334, 0.3174]], "relaxed_in": "revPBE+D3", "starting_structure": "a measured one from the Crystallography Open Database", "before_relaxation": {"space_group": "Cm", "cell": {"a": 7.963, "b": 15.793, "c": 3.471, "beta": 100.09}, "sites": [["Y", "2a", 0, 0, 0], ["Cd", "4b", 0.1462, 0.388, 0.3361], ["Cd", "4b", 0.2625, 0.1785, 0.6401], ["B", "2a", 0.374, 0, 0.7052], ["B", "4b", 0.449, 0.302, 0.0752], ["O", "2a", 0.2026, 0, 0.5902], ["O", "2a", 0.8226, 0, 0.4242], ["O", "4b", 0.0844, 0.1422, 0.0782], ["O", "4b", 0.2881, 0.3209, 0.8862], ["O", "4b", 0.4615, 0.0763, 0.7642], ["O", "4b", 0.4723, 0.2302, 0.3012]]}}, "measured": ["Measured at an unlisted temperature: a = 7.963 Å, b = 15.793 Å, c = 3.471 Å and β = 100.09° (Zou et al., Journal of Materials Chemistry, 2012; COD 7208620). The relaxed volume is 1.3% larger. In the measured cell, the relaxed fractional coordinates put every atom within 0.11 Å of its measured place."], "notes_on_the_results": {"notes": ["Relaxed YCd₄O(BO₃)₃: space group Cm, 18 atoms in the primitive cell, 12.09 Å³ per atom, 5.58 g/cm³", "Neighbours: Y has 6 O at 2.22 to 2.35 Å [YO₆ octahedron, angles 77 to 103°]. Cd1 has 6 O at 2.29 to 2.36 Å [CdO₆ octahedron, angles 79 to 103°]. Cd2 has 7 O (5 at 2.31 to 2.38 and 2 at 2.66 to 2.82 Å) [1 more O at 2.98 Å]. B1 and B2 have 3 O at 1.38 to 1.40 Å. O1 has 1 B at 1.38 Å and 2 Y at 2.29 and 2.35 Å. O2 has 2 Y at 2.22 and 2.24 Å and 2 Cd at 2.29 Å. O3 has 1 B at 1.40 Å, 2 Cd at 2.32 and 2.33 Å and 1 Y at 2.33 Å. O4 and O5 have 1 B at 1.39 Å and 3 Cd at 2.31 to 2.38 Å. O6 has 1 B at 1.38 Å and 4 Cd (2 at 2.32 to 2.33 and 2 at 2.66 to 2.82 Å). The shortest Cd–B distance is 2.76 Å, Cd–Cd 3.47 Å, Y–Y 3.50 Å and Y–Cd 3.74 Å.", "Formation energy: −1.976 eV per atom, from hcp Y (space group P6_3/mmc), hcp Cd (space group P6_3/mmc), α-rhombohedral B (space group R-3m) and O₂ molecules.", "Magnetism: no moments survive from a start with parallel spins.", "Band gap (revPBE+D3): 2.16 eV, indirect, from the zone-boundary point k = (0, 1, 0) to Γ. The least direct gap is 2.27 eV, at Γ. Here k is in the reciprocal axes of the conventional cell."]}, "run_times": {"this_calculation": ["revPBE+D3 single point, 2 runs (18 atoms): 24 s (48 k-points, spin-polarised) and 29 s (192 k-points) on 4 vCPUs (Intel Xeon).", "revPBE+D3 relaxation (18 atoms, 48 k-points, 5 steps): 20 s on 4 vCPUs (Intel Xeon).", "revPBE+D3 single point with band energies (18 atoms, 48 k-points, bands at 96 k-points): 10 s on 16 vCPUs (Intel Xeon).", "revPBE+D3 single point with band energies (18 atoms, 48 k-points, bands at 10 k-points): 9 s on 4 vCPUs (Intel Xeon).", "s-dftd3, D3 dispersion energies at several volumes (18 atoms): 1 s on 4 vCPUs (Intel Xeon).", "Together these used 8.2 vCPU-minutes."]}}